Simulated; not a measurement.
{"formula": "Cd5OS4", "space_group": "I-4m2", "property": "Raman spectrum", "method": {"name": "harmonic modes at Γ, from force constants, Born charges and Raman tensors by perturbation theory in r²SCAN, with Placzek's formula for a powder's areas at 532 nm and 300 K, off resonance", "program": "The DFT code, with our own scripts for the modes, their symmetries and their areas", "known_error": "In our tests on 40 insulators, half of 110 measured Raman lines were met within 1.4%, and nine in ten within 7%; the line of largest area was the one that is measured strongest in 8 of 10 crystals (whose spectra we took from memory), and no efficiency was set against a measured one."}, "notes": ["Strongest means of largest area. Widths aren't calculated, and a narrow line may stand taller.", "Only a few kinds of bond are examined in naming a mode's motion, so it may also stretch others.", "Stability away from Γ wasn't calculated.", "The remaining notes are on the crystal's structure and ground state.", "The gap of an oxide of Zn, Cd, In or tetravalent Sn in r²SCAN is often half the real one."], "caution": "Some of these results are doubtful; see the notes after them.", "structure": {"cell": {"a": 4.093, "c": 27.639}, "sites": [["Cd", "2a", 0, 0, 0], ["Cd", "4e", 0, 0, 0.2165], ["Cd", "4e", 0, 0, 0.3913], ["O", "2c", 0, 0.5, 0.25], ["S", "4f", 0, 0.5, 0.0543], ["S", "4f", 0, 0.5, 0.6627]], "relaxed_in": "r²SCAN", "starting_structure": "a calculated one, made by putting other elements into a structure from the Materials Project or the Crystallography Open Database and relaxing it with the learned potential PET-OMat"}, "values": {"lines_allowed_by_symmetry": 18, "strongest_line_cm-1": 298, "strongest_line_percent_of_area": 39, "strongest_line_efficiency_1e-9_per_cm_per_sr": 360, "total_efficiency_1e-9_per_cm_per_sr": 930, "lines": [{"frequency_cm-1": 38, "symmetry": "E", "area_percent_of_strongest": null, "kinetic_energy_and_motion": "Cd 85%"}, {"frequency_cm-1": 42, "symmetry": "E", "area_percent_of_strongest": null, "kinetic_energy_and_motion": "Cd 84%, S 15%"}, {"frequency_cm-1": 50, "symmetry": "E", "area_percent_of_strongest": null, "kinetic_energy_and_motion": "Cd 87%"}, {"frequency_cm-1": 79, "symmetry": "A1", "area_percent_of_strongest": 15, "kinetic_energy_and_motion": "Cd 85%, S 15%"}, {"frequency_cm-1": 81, "symmetry": "E", "area_percent_of_strongest": 3, "kinetic_energy_and_motion": "Cd 89%"}, {"frequency_cm-1": 87, "symmetry": "B2", "area_percent_of_strongest": "<1", "kinetic_energy_and_motion": "Cd 86%"}, {"frequency_cm-1": 131, "symmetry": "A1", "area_percent_of_strongest": 39, "kinetic_energy_and_motion": "Cd 97%"}, {"frequency_cm-1": 143, "symmetry": "B2", "area_percent_of_strongest": "<1", "kinetic_energy_and_motion": "Cd 97%"}, {"frequency_cm-1": 231, "symmetry": "B2", "area_percent_of_strongest": 7, "kinetic_energy_and_motion": "S 72%, Cd 21%"}, {"frequency_cm-1": 233, "symmetry": "E", "area_percent_of_strongest": 14, "kinetic_energy_and_motion": "S 78%, Cd 21%"}, {"frequency_cm-1": 247, "symmetry": "E", "area_percent_of_strongest": "<1", "kinetic_energy_and_motion": "S 83%, Cd 17%"}, {"frequency_cm-1": 259, "symmetry": "E", "area_percent_of_strongest": "<1", "kinetic_energy_and_motion": "S 83%, Cd 15%"}, {"frequency_cm-1": 269, "symmetry": "E", "area_percent_of_strongest": "<1", "kinetic_energy_and_motion": "S 86%"}, {"frequency_cm-1": 293, "symmetry": "A1", "area_percent_of_strongest": 56, "kinetic_energy_and_motion": "S 96%"}, {"frequency_cm-1": 297, "symmetry": "B2", "area_percent_of_strongest": "<1", "kinetic_energy_and_motion": "S 90%"}, {"frequency_cm-1": 298, "symmetry": "A1", "area_percent_of_strongest": 100, "kinetic_energy_and_motion": "S 85%, Cd 15%"}, {"frequency_cm-1": 343, "symmetry": "B2", "area_percent_of_strongest": 21, "kinetic_energy_and_motion": "O 85%; stretches Cd–O"}, {"frequency_cm-1": 368, "symmetry": "E", "area_percent_of_strongest": 2, "kinetic_energy_and_motion": "O 89%; stretches Cd–O"}], "optical_modes_by_where_symmetry_allows_them": {"Raman": "4A1", "Raman and infrared": "5B2 + 9E"}, "mean_electronic_permittivity": 5.72}, "ground_state": {"method": "r²SCAN", "program": "dft", "energy_above_hull_meV_per_atom": 48, "magnetic_order": "none"}, "notes_on_the_results": {"notes": ["Its lines under 50 cm⁻¹ aren't counted among the strongest, in the shares or in the efficiencies. They lie close to the laser's own line, and their areas go nearly as the inverse square of an unsure frequency. As calculated, and in percent of the strongest line above 50 cm⁻¹, those areas are 12 at 38, under 1 at 42 and under 1 at 50 cm⁻¹.", "In the vibration at 298 cm⁻¹, with the largest move of an atom taken as 0.1 Å, the first-order changes of length include −0.06 to +0.07 Å for Cd–S (2.53 to 2.54 Å long).", "For the three strongest lines above 50 cm⁻¹, the sites with at least 15% of the kinetic energy are: S1 (54%) and S2 (31%) in the A1 line at 298 cm⁻¹; S2 (57%) and S1 (39%) in the A1 line at 293 cm⁻¹; Cd2 (57%) and Cd3 (40%) in the A1 line at 131 cm⁻¹. An element's sites are numbered in the structure's order.", "With a least direct gap of only 1.17 eV in r²SCAN, the Raman strengths are rough, and in our test a gap of 1.2 eV gave ZnO the wrong strongest line. They grow fast as a gap narrows, so any error in the gap shows in them, and a laser of 2.33 eV that is near the real gap, or above it, gives other strengths, by resonance.", "Polar modes are given at their transverse frequencies, with only the Raman area that is scattered within about 15 cm⁻¹ of those. Their longitudinal and oblique waves scatter at other frequencies, up to 395 cm⁻¹, and are left out of the lines, the total and the shares."]}, "run_times": {"this_property": ["r²SCAN DFPT Γ-point phonons, permittivity and Born charges with their ground state (10 atoms, 128 k-points, further k-points of its own for the field's response): 92 s on 16 vCPUs (AMD EPYC).", "r²SCAN DFPT Raman tensors and χ⁽²⁾ with their ground state (10 atoms, 49 k-points, 392-point k-mesh for the density and further k-points of its own for the field's response): 12 min on 16 vCPUs (AMD EPYC).", "Together these used 3.6 vCPU-hours."]}}